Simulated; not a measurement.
{"formula": "CaUSi2O7", "space_group": "C2", "property": "magnetic ground state among collinear orders", "method": {"name": "r²SCAN+U (U = 1 eV on uranium)", "program": "dft", "known_error": "On oxides and halides of Ce and uranium we have tested it on only two measured magnets, which are too few to give its error."}, "notes": ["The moments are spins alone, and a site's is that within a sphere whose radius is about 0.4 of its atom's shortest bond.", "The values with spin–orbit coupling rest on a further run, with no atom moved and the spins started along c. All the others leave it out. A small change in an actinide's spin doesn't show that the coupling matters little.", "The moments on uranium are the spins alone, without the orbital moment, which opposes the spin and is usually as large or larger. The real moments on uranium, and their order, may be quite different, or they may vanish.", "In our tests on UO₂, CeO₂ and CeF₃, the gap in r²SCAN+U was about 1 to 3 eV too narrow (against the measured gaps in Chen and Kaltsoyannis, J. Phys. Chem. C 126, 11426, 2022; Lukens et al., Chemical Science, 2023; and Itoh et al., Journal of Luminescence, 2009).", "With spin–orbit coupling a gap in r²SCAN+U is usually too narrow, so it needn't be nearer the real one than the gap without."], "caution": "Some of these results are doubtful; see the notes after them.", "values": {"magnetic_order": "ferromagnetic", "kind_of_order_is_decided_in_this_method": false, "net_moment_μB_per_formula_unit": 2.0, "magnetisation_T": 0.16, "site_moments_μB": {"U": 1.69}, "with_spin_orbit": {"sizes_of_spin_moments_μB": {"U": 1.58}, "net_spin_moment_μB_per_formula_unit": 1.88}, "without_it_on_the_same_k_points": {"sizes_of_spin_moments_μB": {"U": 1.69}, "net_spin_moment_μB_per_formula_unit": 2.0}, "list_of_orders": [{"order": "spins opposed in all of the U–U pairs at 4.75 Å and none at 5.75 Å", "energy_meV_per_magnetic_atom": -0.3}, {"order": "spins opposed in all of the U–U pairs at 4.75 Å and all at 5.75 Å", "energy_meV_per_magnetic_atom": -0.1}, {"order": "spins opposed in all of the U–U pairs at 4.75 Å and half at 5.75 Å", "energy_meV_per_magnetic_atom": -0.1}, {"order": "spins opposed in none of the U–U pairs at 4.75 Å and half at 5.75 Å", "energy_meV_per_magnetic_atom": 0.0}, {"order": "parallel spins", "energy_meV_per_magnetic_atom": 0}]}, "structure": {"cell": {"a": 7.025, "b": 9.101, "c": 4.751, "beta": 101.86}, "sites": [["Ca", "2a", 0, 0, 0], ["U", "2a", 0, 0.6111, 0], ["Si", "4c", 0.2131, 0.2997, 0.4144], ["O", "2b", 0, 0.2882, 0.5], ["O", "4c", 0.1269, 0.7998, 0.2848], ["O", "4c", 0.222, 0.4503, 0.2304], ["O", "4c", 0.2426, 0.1567, 0.2223]], "relaxed_in": "r²SCAN+U (U = 1 eV on uranium)", "starting_structure": "a calculated one from the Alexandria database"}, "ground_state": {"method": "r²SCAN+U", "program": "dft", "energy_above_hull_meV_per_atom": 27}, "notes_on_the_results": {"notes": ["By their coarse meshes of k-points, the list's energies can be several meV off.", "The lowest orders that were compared lie within 1 meV per magnetic atom of each other, so in this method the crystal would order only below about 10 K, if at all, unless other pairs of spins couple more strongly.", "The magnetic order is undecided, since the lowest states are too close to rank with confidence. One of them has opposed spins and no net moment, and the values are for another.", "No state is clearly lower than this one, of those found from seven collinear starts. The list's distances and energies, per U, are from rougher runs with fewer k-points, on the structure relaxed from parallel spins. With the full k-points, and relaxed only where that promised a gain, the best other state lies 0.2 meV per U lower. That is so slight that parallel spins are shown by convention. The gap depends on the order: in r²SCAN+U and on the same k-points, another state, with opposed spins and no net moment, has a gap that is 0.12 eV wider. The list leaves out further states, from 0.0 up.", "The electrons with a U may settle in several states, and this is the lowest that a search found in this cell."]}}